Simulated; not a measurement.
{"formula": "LuTaO4", "space_group": "I4_1/a", "property": "point defect", "of": {"defect": "F on O's site"}, "method": {"name": "HSE06 supercell at one k-point, with the atoms held where r²SCAN left them after a search in PBEsol, and corrected for its size", "program": "VASP 6.6.1, with our DFT code for the band gap and the permittivities, and pydefect 0.10.1 for the correction"}, "notes": ["Charges from +1 to −3 were calculated, in a supercell of 60 atoms whose images lie 9.7 Å apart. There, at one mean-value k-point, away from Γ, VASP relaxed 19 defect structures with PBEsol, and then, with r²SCAN, the best at each charge that the defect held. A relaxation stops, often at its first step in the second functional, once it is predicted to gain under 4 meV more in the first or 8 meV in the second, and that gain is counted. One that runs out of steps may have up to 50 meV left. The size correction (after Kumagai and Oba) uses a static permittivity of 16 to 25 by axis.", "A charge more negative than −1 would be unusual for this defect, and isn't counted. Its last electrons may be trapped on the host's atoms beside it.", "Only the nearest neighbours are listed, so longer bonds may be left out.", "In such a compound of Ta, HSE06's gap may be too wide as well as too narrow, and the levels' depths err with it.", "The remaining notes are on the crystal's structure and ground state.", "In a wide-gap oxide of Ti, V, Nb, Ta, Mo or W, the gap in r²SCAN is typically 0 to 15% below the measured edge of absorption, by our tests."], "caution": "Some of these results are doubtful; see the notes after them.", "structure": {"origin_choice": 2, "cell": {"a": 5.134, "c": 10.794}, "sites": [["Lu", "4a", 0, 0.25, 0.125], ["Ta", "4b", 0, 0.25, 0.625], ["O", "16f", 0.1848, 0.0007, 0.2834]], "relaxed_in": "r²SCAN", "starting_structure": "a guess, made by putting other elements into another crystal's structure, and relaxing or resizing it with learned potentials"}, "values": {"host_band_gap_eV": 6.01, "stable_charges": null, "transition_levels": [{"charges": "+1/0", "above_valence_band_eV": 4.78, "below_conduction_band_eV": 1.23}]}, "ground_state": {"method": "r²SCAN", "program": "our DFT code", "energy_above_hull_meV_per_atom": 14, "magnetic_order": "none"}, "notes_on_the_results": {"notes": ["VASP then ran HSE06 on five of the defect's structures and on the perfect cell, with the atoms held. Those are the states that were stable in r²SCAN or might become so, and the hybrid hasn't tested any other charge. The valence-band top is the perfect cell's highest level, moved by r²SCAN's step from its k-point to the true top, and the gap of 6.0 eV is HSE06's by our DFT code. These values leave out spin–orbit coupling, which narrows the ground state's gap by 0.05 eV.", "The study in r²SCAN has these doubts. At a charge of −2, but for the move of the conduction-band bottom to HSE06's, electrons are bound hardly more deeply than in the perfect crystal, if at all, and may lie on the host. So that charge isn't counted. The closed shell at a charge of −1 came out unstable beside a stable open one, from whose structure it wasn't started. So a lower form or spin of it may have been missed, and its energy and levels aren't settled. Whether a charge more negative than −1 is stable isn't known, since that turns on an energy that this method can't give. The hybrid ran only on its structures, so a level beside a charge of −1 and −2 isn't settled here either.", "As the Fermi level rises through the gap, the defect's charge seems to go from +1 to 0, then −2, then −3. (+1/0) lies 4.78 eV above the valence-band top and 1.23 eV below the conduction-band bottom. (0/−2) isn't settled, and came out 5.08 eV above the valence-band top and 0.93 eV below the conduction-band bottom. It takes more than one electron at once (negative U), and there the charge −1 lies 0.22 eV higher. (−2/−3) isn't settled, and came out 5.14 eV above the valence-band top and 0.87 eV below the conduction-band bottom.", "Counting from the valence-band top, the study from r²SCAN's energies, in the same gap, has (+1/0) at 4.84 eV; (0/−2) at 5.02 eV; (−2/−3) at 5.08 eV. Not all of that study's levels are settled.", "At a charge of +1, it has 1 Ta at 2.03 Å and 2 Lu at 2.32 to 2.49 Å, where O had 1 Ta at 1.88 Å and 2 Lu at 2.29 to 2.34 Å. At a charge of 0, with one unpaired electron and 90% of the atoms' spin on one Ta, it has 1 Ta at 2.08 Å and 2 Lu at 2.31 to 2.41 Å, where O had 1 Ta at 1.88 Å and 2 Lu at 2.29 to 2.34 Å. At a charge of −2, with one unpaired electron and 76% of the atoms' spin on two Ta, it has 1 Ta at 2.23 Å, 2 Lu at 2.31 to 2.67 Å and 1 O at 2.53 Å, where O had 1 Ta at 1.88 Å and 2 Lu at 2.29 to 2.34 Å, and lies 0.3 Å off the site. At a charge of −3, it has 2 Ta at 2.28 to 2.76 Å, 2 Lu at 2.31 to 2.67 Å and 5 O at 2.54 to 2.74 Å, where O had 2 Ta at 1.88 to 2.68 Å, 2 Lu at 2.29 to 2.34 Å and 5 O at 2.67 to 2.76 Å, and lies 0.3 Å off the site.", "At a charge of −3 at least one starting structure didn't settle, or rearranged the whole cell, and is left out.", "The remaining notes are on the crystal's structure and ground state.", "The crystal lies 14 meV per atom above another structure of this formula, one from the Materials Project in space group P2/c."], "on_the_method": {"known_error": "Twenty donors' levels were 0.13 eV from measured ones on average, but the eight deeper than 0.1 eV were 0.3 off and the worst 1.2."}}, "run_times": {"this_property": ["Our DFT code, r²SCAN single point (12 atoms, 75 k-points): 9 s on 4 vCPUs (Intel Xeon).", "Our DFT code, HSE06 single point with band energies (12 atoms, 32 k-points, bands at 2 k-points): 15 s on 16 vCPUs (AMD EPYC).", "Our DFT code, r²SCAN single point with band energies (12 atoms, 128 k-points, bands at 4 k-points): 12 s on 4 vCPUs (Intel Xeon).", "Our DFT code, r²SCAN DFPT Γ-point phonons, permittivity and Born charges with their ground state (12 atoms, 75 k-points, further k-points of its own for the field's response): 17 s on 16 vCPUs (AMD EPYC).", "pydefect, finite-size charge corrections, 24 runs: 2 to 3 s each on 4 vCPUs, summing to 56 s.", "Its runs, timed or not, include those on the perfect crystal, and the semilocal search for the defect's structures."]}}